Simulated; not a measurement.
{"formula": "InCrS3", "space_group": "Cmc2_1", "property": "Bader charges", "method": {"name": "r²SCAN+rVV10, with Bader's analysis of the density", "program": "our DFT code", "known_error": "In our tests on over 100 crystals, our DFT code's and VASP's mean charges of an element differed by 0.01 e in the median, and by about 0.3 e at most, in perchlorates, where our DFT code's match a calculation with all the electrons."}, "notes": ["Sites are numbered by element in the order of the structure's list, and are given only where an element's atoms differ by 0.05 e or more.", "A Bader charge is not an oxidation state: in a salt it's usually smaller, and in an alloy it also counts how the atoms share the space.", "Our own script averages the atoms' charges, and gives any maximum of the density on a bond between two like atoms of a non-metal or metalloid to those atoms.", "The remaining notes are on the crystal's structure and ground state.", "Without a U, the gap in r²SCAN+rVV10 of a compound with moments on an open d shell can be several times too narrow.", "r²SCAN+rVV10 can choose the wrong magnetic order, or give one to a crystal that really has none."], "values": {"mean_charges_e": {"In": 1.33, "Cr": 1.42, "S": -0.92}, "charges_of_unlike_sites_e": {"S1": -0.85, "S2": -1.04, "S3": -0.86}, "mean_basin_volumes_Å3": {"In": 17.5, "Cr": 10.2, "S": 25.0}}, "structure": {"cell": {"a": 3.737, "b": 17.846, "c": 6.153}, "sites": [["In", "4a", 0, 0.1178, 0], ["Cr", "4a", 0, 0.3276, 0.0499], ["S", "4a", 0, 0.1069, 0.3892], ["S", "4a", 0, 0.2337, 0.7544], ["S", "4a", 0, 0.435, 0.2948]], "relaxed_in": "r²SCAN+rVV10", "starting_structure": "a calculated one from the Alexandria database"}, "ground_state": {"method": "r²SCAN+rVV10", "program": "our DFT code", "energy_above_hull_meV_per_atom": 69, "magnetic_order": "antiferromagnetic"}, "run_times": {"this_property": ["Our DFT code, r²SCAN+rVV10 single point with Bader charges (20 atoms, 120 k-points, spin-polarised): 53 s on 16 vCPUs (AMD EPYC)."]}}